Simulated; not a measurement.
{"formula": "PtAg5", "space_group": "Cmmm", "property": "orbital make-up of the electronic states", "method": {"name": "r²SCAN, with Löwdin's projections of the states", "program": "our DFT code", "known_error": "In our tests on 61 crystals, our DFT code and VASP agreed within 0.05 eV on a centre and 1 point on a share nine times in ten, but another choice of orbitals often changes a share by 10 to 60% of itself, and typically moves a centre by 0.1 eV, or by 0.3 for an early metal's d and 0.7 for a metal's p."}, "notes": ["Our DFT code projects the states on free atoms' orbitals, made orthogonal by Löwdin's method, and our own script averages over energy, so counts and shares are approximate.", "A shell's centre is the mean energy of the middle 80% of its filled states, over all its element's atoms, and its marks are the means around their 10% and 90% points. Its count includes its share of the bonds, so a formally empty shell has one too.", "Energies are from the Fermi level, and states are counted down to −12 eV. A shell may have gaps between its marks, so its centre is a mean and needn't be a level. Weight in a distant band can pull a mark far out, and the centre too.", "Densities of states are of both spins, and are converged to about 5%, except beside narrow peaks and in dips. Those at the Fermi level are averaged over about 0.1 eV, so beside a steep edge they take in its tail.", "These states are calculated without spin–orbit coupling, which would split Pt 5d."], "caution": "Some of these results are doubtful; see the notes after them.", "structure": {"cell": {"a": 4.079, "b": 12.133, "c": 4.083}, "sites": [["Pt", "2a", 0, 0, 0], ["Ag", "2c", 0.5, 0, 0.5], ["Ag", "4i", 0, 0.3344, 0], ["Ag", "4j", 0, 0.1645, 0.5]], "relaxed_in": "r²SCAN", "starting_structure": "a calculated one from the Alexandria database"}, "values": {"filled_shells": {"Pt 5d": {"electrons_per_atom": 9.4, "centre_eV": -2.2, "lower_mark_eV": -5.0, "upper_mark_eV": -1.1}, "Ag 4d": {"electrons_per_atom": 9.9, "centre_eV": -4.58, "lower_mark_eV": -6.0, "upper_mark_eV": -3.0}}, "states_at_the_fermi_level_per_eV_per_atom": 0.24, "mean_states_per_eV_per_atom_in_ranges_from_the_fermi_level": {"−1.5 to 0 eV": 0.52, "−0.3 to 0 eV": 0.28, "0 to 0.3 eV": 0.23, "0 to 1.5 eV": 0.25}, "shares_at_the_fermi_level_percent": {"Pt 5d": 17, "Ag 4d": 14, "the rest": 69}, "states_at_the_fermi_level_per_eV_per_atom_of_its_element": {"Pt 5d": 0.25, "Ag 4d": 0.041}}, "ground_state": {"method": "r²SCAN", "program": "our DFT code", "energy_above_hull_meV_per_atom": 14, "magnetic_order": "none"}, "notes_on_the_results": {"notes": ["Within 1.5 eV of the Fermi level the density of states, per eV and atom and averaged over about 0.1 eV, is highest (1.74) at the lower end of that range. Within 1.5 eV of the Fermi level it is lowest (0.22) at +0.35 eV.", "The rest of the states lies in shells that aren't named, such as most elements' outer s, or in no orbital, as between the atoms. At the Fermi level it is so large that the named shells are a poor description. Most metals' empty p shells aren't projected on, so their neighbours' counts and shares take in part of that weight."]}, "run_times": {"this_property": ["Our DFT code, r²SCAN single point with density of states (6 atoms, 9×9×9 k-mesh, 4,624-point k-mesh for the density of states): 26 s on 16 vCPUs (Intel Xeon)."]}}